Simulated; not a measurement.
{"material": "amorphous Si₇₁Ca₂₉ oxide", "nominal_atomic_percent": {"Ca": 10.7, "O": 63.1, "Si": 26.2}, "how_its_cells_were_made": "The learned potential PET-MAD-S 1.6 cooled 6 melts of about 99 atoms (starting temperature 3900 to 4400 K) at 85 to 96 K/ps, with its pressure corrected to DFT's, to 45% of their starting temperature, and then to 300 K in a few ps. VASP, in r²SCAN+rVV10 without spin, then relaxed each glass's atoms and volume at 0 K. Springs kept the hot anions from pairing. So fast a quench leaves more disorder than a real glass has, and the composition may really crystallise or unmix.", "cell": "Number 6 of 6. One cell's values scatter about the glass's.", "atoms_in_the_cell": {"Ca": 11, "O": 63, "Si": 26}, "structure": {"method": "A learned potential's quench, last relaxed in r²SCAN+rVV10 by our DFT code.", "cubic_cell_side_angstrom": 11.166, "positions_angstrom": {"Ca": [[7.89, 7.05, 0.86], [5.75, 0.14, 6.5], [9.4, 1.77, 6.29], [1.16, 7.1, 0.32], [2.34, 6.16, 3.9], [6.59, 8.87, 3.06], [7.89, 1.98, 9.7], [2.13, 2.97, 7.37], [5.28, 3.69, 6.92], [5.32, 10.65, 11.02], [2.59, 10.35, 8.71]], "O": [[2.46, 10.4, 2.52], [3.51, 6.95, 11.04], [5.47, 2.54, 10.7], [2.48, 3.03, 4.41], [1.49, 7.82, 2.48], [9.15, 4.62, 3.76], [9.48, 3.48, 1.42], [4.04, 0.88, 3.81], [6.58, 9.29, 5.36], [5.07, 4.99, 0.3], [0.98, 1.41, 0.78], [0.64, 4.13, 0.38], [9.35, 5.32, 7.56], [7.49, 0.87, 5.16], [8.38, 10.03, 7.31], [9.83, 1.56, 8.54], [0.99, 2.51, 9.57], [0.25, 3.36, 3.25], [9.8, 0.21, 0.84], [7.61, 5.74, 5.49], [3.49, 5.81, 2.23], [10.85, 8.81, 7.8], [3.19, 5.04, 6.42], [0.31, 11.12, 9.92], [2.98, 3.14, 0.19], [6.59, 4.84, 3.18], [9.35, 1.95, 3.7], [0.94, 0.96, 4.42], [0.09, 9.86, 3.49], [3.78, 6.89, 8.3], [0.23, 3.01, 5.9], [7.97, 11.05, 2.68], [8.01, 7.02, 3.15], [1.19, 0.84, 7.65], [3.88, 0.72, 9.7], [8.01, 9.2, 0.97], [4.28, 9.17, 9.75], [3.24, 7.55, 5.72], [5.09, 3.22, 4.55], [0.67, 9.76, 0.89], [1.59, 8.3, 9.51], [5.11, 10.4, 2.04], [10.49, 10.63, 5.87], [3.97, 3.25, 8.64], [3.94, 1.81, 6.29], [8.29, 6.64, 9.56], [10.12, 6.09, 0.81], [6.97, 2.26, 2.89], [6.93, 7.87, 7.57], [9.09, 8.24, 5.91], [9.54, 4.36, 10.09], [1.35, 6.79, 7.27], [4.12, 9.45, 4.24], [3.97, 9.91, 6.9], [7.39, 0.43, 0.01], [6.05, 1.6, 8.35], [5.8, 7.05, 9.81], [10.91, 6.53, 9.29], [5.66, 7.32, 1.5], [7.78, 3.32, 6.66], [4.75, 3.12, 2.04], [1.79, 9.75, 5.46], [6.76, 5.32, 7.91]], "Si": [[1.44, 2.75, 11.13], [0.91, 2.59, 4.54], [5.88, 3.4, 3.14], [1.2, 9.38, 2.4], [7.97, 4.87, 6.81], [10.24, 4.56, 0.44], [0.62, 7.65, 8.45], [9.81, 3.36, 3.02], [7.87, 5.63, 3.87], [3.33, 9.2, 5.64], [0.15, 0.05, 0.36], [9.82, 9.44, 6.75], [2.94, 6.5, 6.99], [4.49, 6.32, 1.11], [8.29, 10.77, 1.06], [7.88, 1.17, 3.66], [9.55, 5.69, 9.12], [3.83, 2.17, 4.74], [4.24, 7.6, 9.71], [7.6, 8.78, 6.42], [4.54, 3.48, 0.48], [0.2, 1.2, 8.84], [3.95, 10.6, 3.08], [0.59, 10.62, 4.83], [4.74, 1.99, 9.27], [6.88, 6.75, 8.7]]}}, "density": {"method": "The volume that VASP's r²SCAN+rVV10 gave after the learned potential's quench.", "known_error": "It was 4% from the measured density (root mean square) in 45 oxide glasses and dense films.", "g_per_cm3": 2.6}, "thermal_conductivity": {"method": "Calculated by the harmonic theory of Allen and Feldman, in r²SCAN+rVV10 without spin, by our plane-wave PAW DFT code. That relaxed the cell's atoms again at its volume, to 0.003 eV/Å, and found its force constants by perturbation theory, at 500 eV and Γ. They were interpolated to 4×4×4 wavevectors, with the long-ranged forces of the Born charges. A mode's diffusivity sums its couplings to the others by the heat flux, and we gave that sum's delta function a Gaussian's standard deviation of 1.4 meV, which is four spacings of the lower half of the modes. The modes have Bose–Einstein statistics, and the structure is frozen at every temperature. Anharmonicity, the long free paths of sound waves, any electrons' heat and a film's interfaces are left out.", "known_error": "It usually reads low, and it failed its check on films. For about 55 bulk oxide glasses at room temperature, it gave a median 0.8 of the measured value, and 0.65 to 1.1 for eight in ten. About a quarter of those were measured as diffusivities, which we multiplied by our own heat capacities. For 19 oxide and nitride films the median was 0.8 too, but that range was 0.5 to 1.6, and it predicted the changes between one laboratory's films no better than assuming none. In–Zn and In–Ga–Zn oxides read 0.45 to 0.75, and no oxide of Hf or Zr could be checked. Other temperatures are nearly unchecked, and the cold values can be much lower still, as Si₃N₄'s was at 100 K.", "at_300_k_w_per_m_k": 0.836, "along_x_y_and_z_at_300_k_w_per_m_k": [0.922, 0.706, 0.878], "by_temperature_w_per_m_k": {"100 K": 0.449, "150 K": 0.606, "200 K": 0.709, "250 K": 0.782, "300 K": 0.836, "400 K": 0.909, "500 K": 0.955, "600 K": 0.986}}, "dielectric_response": {"method": "Perturbation theory in r²SCAN+rVV10 by our DFT code, on a shifted 2×2×2 mesh, with the ions' part from the harmonic modes at Γ. One soft mode can dominate that part in a cell.", "known_error": "These weren't themselves checked against measurements. In 356 oxide cells both constants were a median 2% above those of a method in VASP, whose static constant erred by about 25% against measured oxides. That one was 1.6 to 1.8 times too high for five of nine films with much La or Zr, and only 0.4 to 0.6 of the four highest measured constants, those of Nb₂O₅, SrTa₂O₆, LaLuO₃ and a bismuth borate.", "electronic_dielectric_constant": 2.47, "static_dielectric_constant": 7.0, "mean_born_charges_e": {"Ca": 2.35, "O": -1.7, "Si": 3.13}}, "run_times": ["r²SCAN+rVV10 relaxation, perturbation theory with a field and Allen–Feldman sums in our DFT code (100 atoms): 425 s on 16 vCPUs (AMD EPYC)."]}